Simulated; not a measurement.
{"formula": "Ce6PaO12", "space_group": "R-3", "property": "relaxed structure and formation energy", "method": {"name": "r²SCAN+U (U = 1 eV on Ce)", "program": "dft", "known_error": "On oxides and halides of Ce and uranium in our tests, it missed measured formation enthalpies by 0.04 eV per atom on average."}, "notes": ["A learned potential took the relaxation's first steps, and DFT finished it. No distortion of lower symmetry was looked for, except any that an order of spins or orbitals brings, so the crystal may be unstable against one.", "The values with spin–orbit coupling rest on a further run, with no atom moved and the spins started along c. All the others leave it out.", "The hull is built from a list of measured and predicted phases of these elements, in the same method. Most of those were relaxed by a learned potential and then loosely by DFT, which in a few left the potential's cell as it was.", "The energies of the metals with a U, and of O₂, F₂ and Cl₂, each have a shift that is fitted to measured formation enthalpies.", "The states at the Fermi level are averaged over about 0.1 eV.", "A label such as O1 counts that element's sites, in the structure's order.", "The formation energy is relative to Ce's fitted energy, tetragonal Pa and O₂'s fitted energy.", "Our list of phases has no other structure of this formula, so none was compared.", "Few compounds of Pa have been made, so a missing competing phase is likelier than usual.", "Protactinium has no stable isotope, so this crystal is radioactive.", "The electrons with a U may settle in several states, and this is the lowest that a search found in this cell. The moment on Ce is the spin alone, without the orbital moment, which opposes the spin and is usually larger.", "The formation energy isn't corrected for spin–orbit coupling.", "r²SCAN+U can choose the wrong magnetic order, or give one to a crystal that really has none."], "caution": "Some of these results are doubtful; see the notes after them.", "structure": {"cell": {"a": 10.377, "c": 9.755}, "sites": [["Ce", "18f", 0.0438, 0.2532, 0.6497], ["Pa", "3a", 0, 0, 0], ["O", "18f", 0.034, 0.2219, 0.3991], ["O", "18f", 0.0378, 0.2004, 0.8916]], "relaxed_in": "r²SCAN+U (U = 1 eV on Ce)", "before_relaxation": {"source": "a calculated one from the Alexandria database", "space_group": "R-3", "cell": {"a": 10.349, "c": 9.722}, "sites": [["Ce", "18f", 0.0447, 0.2526, 0.6509], ["Pa", "3a", 0, 0, 0], ["O", "18f", 0.0346, 0.2224, 0.3996], ["O", "18f", 0.0371, 0.2041, 0.893]]}}, "values": {"formation_energy_eV_per_atom": -3.918, "energy_above_hull_meV_per_atom": 0, "band_gap_eV": 0.0, "states_at_fermi_level_per_eV_per_atom": 0.96, "unenhanced_sommerfeld_coefficient_mJ_per_K2_per_mol_of_atoms": 2.27, "density_g_per_cm3": 6.92, "volume_Å3_per_atom": 15.96, "magnetic_order": "ferromagnetic", "kind_of_order_is_decided_in_this_method": false, "net_moment_μB_per_formula_unit": 5.0, "band_gap_with_spin_orbit_eV": 0.0, "states_at_fermi_level_with_spin_orbit_per_eV_per_atom": 0.96, "dimensions_of_bonding": 3, "is_polar": false, "nearest_neighbours_Å": {"Pa–O": 2.19, "Ce–O": 2.31}, "neighbours": {"Ce": "7 O at 2.31 to 2.73 Å", "Pa": "6 O at 2.19 Å [PaO₆ octahedron, angles 81 to 99°]", "O1": "4 Ce at 2.31 to 2.46 Å", "O2": "1 Pa at 2.19 Å and 3 Ce (1 at 2.42, 1 at 2.45 and 1 at 2.73 Å)"}, "shortest_distances_of_other_pairs_Å": {"Ce–Ce": 3.79, "Ce–Pa": 3.82}, "lowest_mixture_of_other_formulas": [{"formula": "Ce2O3", "space_group": "Ia-3", "share_of_atoms": 0.351, "formation_energy_eV_per_atom": -3.795, "structure_is_from": "the Materials Project"}, {"formula": "Ce7O12", "space_group": "R-3", "share_of_atoms": 0.333, "formation_energy_eV_per_atom": -3.819, "structure_is_from": "the Materials Project"}, {"formula": "CePaO4", "space_group": "R-3m", "share_of_atoms": 0.316, "formation_energy_eV_per_atom": -4.086, "structure_is_from": "Alexandria"}], "energy_above_that_mixture_meV_per_atom": -23}, "notes_on_the_results": {"notes": ["One compound that might be among its lowest competing phases, Ce₁₆O₂₇ (from the Materials Project, space group P1, with 86 atoms in its primitive cell), went uncalculated, so the energy above the hull may be too low.", "Through its 7 O, Ce shares edges with 8 Ce and 1 Pa, and corners with 2 Ce and 1 Pa. Through its 6 O, Pa shares edges with 6 Ce, and corners with 6 Ce.", "The relaxed crystal is itself among the listed phases, one from Alexandria.", "The magnetic order is undecided, since the lowest states are too close to rank with confidence.", "Occupations of the f shells' natural orbitals, out of 1 for each spin, with U = 1 eV on Ce: Ce, majority 0.82, 0.06, 0.03, 0.02 × 3, 0.01 and minority 0.05, 0.02 × 3, 0.01 × 3.", "Any gap is under 0.05 eV. Its Fermi level lies less than 0.1 eV below a gap of about 1.1 eV, with 1 hole between them for every 19 atoms.", "The crystal comes out as a metal with its U, which suits insulators: a U favours moments, and an order of charges or orbitals that would open a gap can be missed."]}, "run_times": {"relaxation_and_ground_state": ["The learned potential PET-MAD, first guess at the structure, which DFT may not use (19 atoms): 11 s on 4 vCPUs (AMD EPYC).", "r²SCAN+U single point, 5 runs (19 atoms): from 21 s (3×3×3 k-mesh, spin-polarised, light settings) to 3.9 min (54 k-points, spin-polarised) on 4 vCPUs, summing to 6.6 min.", "r²SCAN+U single point, 16 runs (spin-polarised): from 23 s (19 atoms, 100 k-points, light settings) to 12 min (19 atoms, 320 k-points) on 16 vCPUs, summing to 54 min.", "r²SCAN+U single point, 2 runs (spin-polarised): 9.6 min (38 atoms, 160 k-points) and 46 min (19 atoms, 320 k-points) on 32 vCPUs (Intel Xeon).", "r²SCAN+U search for the lowest filling of the orbitals, 2 runs (19 atoms, 3×3×3 k-mesh, spin-polarised, light settings): 28 to 59 s each on 4 vCPUs (AMD EPYC).", "r²SCAN+U relaxation (19 atoms, 162 k-points, spin-polarised, 8 steps): 5.0 min on 16 vCPUs (AMD EPYC).", "r²SCAN+U single point, with its SCF unconverged (19 atoms, 320 k-points, spin-polarised): 15 min on 16 vCPUs (AMD EPYC).", "r²SCAN+U single point with band energies, 2 runs (19 atoms, 320 k-points, spin-polarised): 63 s (bands at 60 k-points) and 75 s (bands at 138 k-points) on 16 vCPUs (AMD EPYC).", "r²SCAN+U single point with density of states (19 atoms, 81 k-points, 648-point k-mesh for the density of states, spin-polarised): 51 s on 16 vCPUs (AMD EPYC).", "r²SCAN+U+SOC single point with density of states (19 atoms, 81 k-points, 648-point k-mesh for the density of states): 9.7 min on 16 vCPUs (AMD EPYC).", "Together these used 53 vCPU-hours."]}}